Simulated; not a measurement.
{"formula": "CsCuHgSe2", "space_group": "Cmme", "property": "refractive index and optical absorption", "method": {"name": "r²SCAN+rVV10 by independent particles, moved to HSE06's gap, without excitons, local fields, phonons or spin–orbit coupling", "program": "dft", "known_error": "In our tests on 54 crystals with direct gaps over 1.2 eV, it missed the refractive index measured below the gap by 3% on average, while Abbe numbers were about a quarter too high, and absorption near the edge was often only half the measured."}, "notes": ["If p, d or f levels of Hg form a band edge, spin–orbit coupling mixes them, which can brighten a weak or forbidden transition, though not one that parity forbids, and can shrink the spread between polarisations.", "The onsets share the error of HSE06's gap. In our tests on 80 compounds of Cu or Ag, HSE06 missed the measured gap by 0.35 eV on average, and was usually too narrow.", "Coordinates of k are in the reciprocal axes of the conventional cell.", "The remaining notes are on the crystal's structure and ground state.", "r²SCAN+rVV10 puts Cu's and Ag's filled d levels too high, so such a compound's gap is typically 0.6 to 1.1 eV too narrow, and can close."], "values": {"refractive_index_at_long_wavelengths": 2.44, "electronic_permittivity": 5.97, "refractive_index_at_589_nm": 2.69, "refractive_index_at_589_nm_by_polarisation": {"along a": 2.72, "along b": 2.61, "along c": 2.74}, "birefringence_at_long_wavelengths": 0.087, "birefringence_at_589_nm": 0.132, "abbe_number": null, "onset_of_direct_absorption_at_1_per_μm_eV": 2.7, "onset_above_band_gap_eV": 0.58, "onset_of_direct_absorption_at_10_per_μm_eV": 2.94, "direct_absorption_at_589_nm_per_μm": 0, "efficiency_of_an_ideal_solar_cell_0.5_μm_thick_by_direct_absorption_percent": 7.2}, "structure": {"cell": {"a": 6.635, "b": 14.245, "c": 6.168}, "sites": [["Cs", "4g", 0, 0.25, 0.2474], ["Cu", "4c", 0, 0, 0], ["Hg", "4b", 0.25, 0, 0.5], ["Se", "8m", 0, 0.1109, 0.7398]], "relaxed_in": "r²SCAN+rVV10", "starting_structure": "a calculated one from the Alexandria database"}, "ground_state": {"method": "r²SCAN+rVV10", "program": "dft", "energy_above_hull_meV_per_atom": 54, "magnetic_order": "none"}, "notes_on_the_results": {"notes": ["Every transition is moved up by 0.78 eV, which makes the least direct gap 2.59 eV, as in HSE06. The band gap in HSE06 is 2.13 eV, and without phonons nothing is absorbed between the two.", "The transition across r²SCAN+rVV10's least direct gap, at a point near k = (0.58, 0, 0.49), is weak: its Kane energy 2|p|²/m is 0.25 eV, as a mean over polarisations (0.00 along a, 0.74 along b and 0.00 along c). The first transition at that point whose mean Kane energy is 1 eV or more lies 0.43 eV higher.", "Some polarisation reaches 1 per μm at 2.61 eV, and at 2.87 eV all of them do, a spread of 0.26 eV. By axis, it is first reached at 2.77 eV along a, 2.61 eV along b and 2.87 eV along c.", "Up to 10 eV, the mean ε₂, smoothed by 0.1 eV, has peaks of 7.6 at 3.4 eV, 8.0 at 5.3 eV and 6.0 at 7.0 eV.", "The mean index rises by 0.3132 from 656 to 486 nm, for an Abbe number of 5.4, which doesn't count, since the crystal absorbs at or near those wavelengths.", "Sunlight (AM1.5G) offers 11.9 mA/cm² above the band gap of 2.13 eV, of which a film 500 nm thick on a mirror, with no reflection at its front, absorbs 4.3 by direct transitions. With only the radiative loss of a perfect absorber with that gap, a film's efficiency would be 7.2%. With so indirect a gap a real film also absorbs with a phonon's help, as silicon does, and could be far more efficient."]}, "run_times": {"this_property": ["HSE06 single point with band energies (10 atoms, 48 k-points, bands at 5 k-points): 37 s on 16 vCPUs (Intel Xeon).", "r²SCAN+rVV10 single point with independent-particle optics (10 atoms, 75 k-points, 132 bands, k·p interpolation between the k-points): 86 s on 4 vCPUs (Intel Xeon).", "r²SCAN+rVV10 single point with independent-particle optics (10 atoms, 75 k-points, 1 k-point for the optics, 20 empty bands): 48 s on 4 vCPUs (Intel Xeon).", "Together these used 19 vCPU-minutes."]}}